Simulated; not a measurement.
{"material": "amorphous SiO₂/largely crystalline HfO₂ with an oxide layer of 75% Ba and 25% Sc", "family": "dipole layers between amorphous silica and largely crystalline hafnia", "design": {"dopant": "Ba", "codopant": "Sc", "share": 25}, "added_cations_1e14_per_cm2": {"Ba": 5.44, "Sc": 1.81}, "method": "Learned potentials made this structure. NEP89 quenched the two films, and PET-MAD relaxed them, and then, with every mass set to 25 u, melted the middle of the stack at 5000 K, held it at 3200 K for 4.5 ps, cooled it to 1400 K in 9 ps and then to 100 K, and relaxed it. r²SCAN at 500 eV (PAW, Γ point, dipole correction) then relaxed it for up to 12 steps, towards 0.12 eV/Å. Atoms tagged 0 stayed where the potentials put them, and those tagged 2 moved as one body. The undoped stacks' and crystalline oxides' values were calculated beforehand in the DFT code, with the same PAW files. A threshold shift is the vacuum step of a blank, which is the same stack with a layer of HfO₂, less this stack's.", "check_against_measurements": "This method missed its check: for six elements, differences between mean shifts were 0.32 V off, where 0.25 was allowed and predicting no change gives 0.44. That supports a large change's direction, and not its size. The other quantities are unchecked. No measured shift was compared for Ba. Measured with Sc alone, in other stacks: −0.05 V for a whole film of its oxide, with fixed charge taken out (Adachi et al., ECS Transactions 11(4), 157, 2007).", "limits": "There is no silicon channel, gate metal or fixed charge, and the layer was put at the interface by hand. The potentials have no explicit long-range electrostatics. PET-MAD's energies favour large dipoles more than r²SCAN's do, so it probably exaggerates differences between layers. The slab's free faces can set its gap. The melt's height is fixed by an assumed volume for each oxide, which the added thickness mostly repeats.", "note": "This is one small glass. Its step scatters from glass to glass by 0.6 to 1.2 V, depending on the layer, so only the mean of many is a prediction. A state's shares are as the DFT code divides it among the atoms, and another division would give other shares.", "zero_of_the_shifts": "The blank only adds HfO₂ to HfO₂, which should shift nothing, yet its vacuum step lies 0.26 ± 0.05 V from that of the stack with no layer, for an unknown cause. So the zero of these shifts is unsure by about that much, and those from the blank were mostly more negative than the measured ones.", "threshold_shift_of_all_cells_V": {"mean": -1.13, "standard_error": 0.088, "cells": 126, "mean_from_the_stack_with_no_layer": -0.873}, "r2SCAN": {"vacuum_step_hafnia_less_silica_eV": 0.499, "slab_gap_eV": 3.899, "highest_filled_state_shares": {"O": 0.95, "Si": 0.0, "Hf": 0.05, "Ba": 0.0, "Sc": 0.0}, "lowest_empty_state_shares": {"O": 0.7, "Si": 0.24, "Hf": 0.0, "Ba": 0.06, "Sc": 0.0}, "threshold_shift_V": -2.087, "largest_force_left_eV_per_angstrom": 1.637, "dopants": {"Ba": {"effective_coordination_number": 5.21, "oxygen_bond_angstrom": 2.7, "share_of_its_oxygens_on_Si": 0.63, "share_of_its_oxygens_on_Hf": 0.41}, "Sc": {"effective_coordination_number": 3.97, "oxygen_bond_angstrom": 2.018, "share_of_its_oxygens_on_Si": 0.78, "share_of_its_oxygens_on_Hf": 0.22}}, "Si_O_Si_bridges": 42, "oxygens_on_one_Si": 13, "O_O_bonds": 0}, "structure_from_the_learned_potentials": {"cell_angstrom": [10.5, 10.5, 29.0], "elements": "O Si O O Si O O O O O O O Si Si O O Si Si O O Si O O O O O O Si Si O Si Si O Si Si Si O Si O O O Si Si O O O O O Si Si O O Si Si O O O O O O Si O O O O Si O O O O Si O O O O Hf O O Hf O O O O O O O Hf O O O O O O Hf O O O O Hf O O O Hf Hf O O Hf Hf O O O O O O O O Hf O Hf O Hf Hf O Hf O Hf O Hf O Hf Hf O Hf O O Hf O Hf Hf O O Hf O Hf Ba Sc Ba O O O Ba O O O Ba Ba Ba O O O Sc", "tags": "11101010001001110000010010011111101100010101111100010010000101001011001012222211221111222121212211221211112221111112122212222121211121212221121111111111111111111", "positions_angstrom": [[8.47, 7.637, 11.904], [3.346, 9.975, 11.935], [7.955, 0.955, 9.683], [10.174, 3.996, 5.162], [6.614, 2.491, 13.164], [6.128, 1.006, 5.639], [5.553, 1.708, 10.002], [4.032, 7.667, 8.263], [0.287, 7.834, 7.477], [8.171, 8.088, 7.827], [2.496, 6.2, 12.321], [9.475, 1.37, 5.553], [5.433, 10.312, 6.534], [3.39, 4.328, 9.474], [9.891, 8.661, 9.822], [9.338, 10.142, 11.656], [9.619, 8.668, 8.227], [2.504, 10.096, 6.795], [2.319, 4.42, 5.54], [2.261, 8.677, 5.993], [0.765, 8.012, 5.933], [6.926, 7.036, 9.915], [1.303, 0.606, 6.422], [10.314, 9.224, 5.322], [0.205, 8.446, 13.036], [5.412, 8.695, 6.216], [7.575, 3.194, 5.463], [3.568, 6.189, 16.325], [4.862, 0.436, 14.218], [4.934, 4.426, 10.053], [6.965, 7.894, 11.326], [7.899, 0.235, 11.206], [10.141, 3.943, 9.703], [4.936, 7.294, 6.959], [4.81, 2.918, 10.752], [1.807, 6.502, 10.911], [6.409, 2.52, 7.766], [6.594, 1.3, 8.827], [6.242, 6.45, 7.406], [3.188, 2.858, 10.279], [8.523, 5.543, 8.385], [9.918, 8.406, 11.568], [10.264, 0.127, 6.206], [6.844, 9.505, 11.09], [3.249, 8.826, 13.121], [0.22, 6.739, 11.254], [4.085, 9.384, 10.532], [3.622, 0.695, 15.213], [9.132, 2.937, 5.87], [0.816, 5.0, 5.794], [6.099, 10.469, 8.017], [2.15, 7.835, 10.068], [6.217, 2.586, 6.141], [9.75, 4.507, 8.259], [5.679, 9.544, 14.496], [9.269, 3.171, 7.474], [0.504, 5.069, 7.392], [4.152, 6.164, 6.082], [0.719, 6.55, 5.229], [4.419, 0.518, 12.633], [3.755, 4.588, 6.313], [3.308, 6.676, 17.899], [2.544, 9.824, 8.387], [3.454, 4.271, 7.876], [1.977, 0.167, 11.563], [7.463, 6.754, 8.399], [5.35, 3.047, 12.254], [7.492, 1.417, 12.247], [3.888, 0.28, 6.393], [4.923, 3.544, 5.814], [3.277, 8.674, 9.325], [9.679, 10.195, 7.669], [1.292, 0.783, 19.726], [2.66, 2.512, 21.818], [10.434, 2.504, 22.013], [4.064, 7.754, 22.309], [2.692, 0.755, 23.769], [7.944, 0.756, 23.77], [10.26, 4.251, 18.706], [6.222, 2.397, 18.083], [10.428, 6.0, 22.018], [7.938, 4.255, 23.784], [0.014, 0.742, 16.259], [3.79, 4.331, 19.927], [5.946, 5.974, 18.203], [3.709, 2.346, 18.13], [9.311, 4.251, 22.309], [2.688, 4.252, 23.779], [0.253, 0.749, 23.828], [9.692, 7.772, 16.315], [2.651, 5.998, 21.821], [6.489, 7.798, 19.872], [7.901, 5.998, 21.823], [7.518, 5.98, 19.685], [7.911, 2.514, 21.823], [10.434, 9.499, 22.01], [3.726, 9.567, 18.199], [3.82, 7.736, 20.129], [1.402, 2.503, 23.401], [7.941, 7.752, 23.774], [4.054, 4.636, 16.56], [5.499, 7.758, 23.838], [5.034, 7.864, 18.438], [10.321, 0.805, 18.217], [1.047, 2.74, 18.062], [9.008, 4.231, 20.249], [4.064, 4.255, 22.308], [6.653, 2.506, 23.406], [5.18, 9.503, 22.017], [0.814, 5.941, 18.191], [8.776, 5.71, 18.131], [10.181, 5.286, 13.894], [1.264, 4.278, 20.088], [9.027, 2.56, 18.206], [8.992, 7.731, 19.993], [0.249, 7.752, 23.833], [5.071, 4.072, 18.368], [5.504, 0.755, 23.831], [9.316, 7.75, 22.306], [5.497, 4.255, 23.837], [7.681, 9.526, 19.684], [4.07, 0.757, 22.305], [2.689, 7.752, 23.776], [6.648, 6.004, 23.409], [5.185, 2.507, 22.016], [7.664, 2.437, 19.699], [5.177, 6.006, 22.022], [2.318, 9.473, 19.671], [2.658, 9.502, 21.82], [2.29, 6.098, 19.686], [10.193, 7.743, 18.23], [6.238, 9.553, 18.021], [1.4, 9.499, 23.401], [0.978, 9.369, 18.07], [7.91, 9.502, 21.821], [2.378, 2.524, 19.68], [0.246, 4.25, 23.835], [9.321, 0.751, 22.303], [6.651, 9.504, 23.403], [3.796, 0.778, 20.19], [9.03, 0.769, 20.154], [1.397, 5.999, 23.405], [8.934, 9.694, 18.129], [5.022, 0.713, 18.572], [8.32, 5.518, 15.48], [1.027, 6.605, 13.626], [2.341, 2.788, 15.78], [2.215, 5.313, 9.878], [7.51, 3.699, 13.652], [5.988, 1.633, 14.408], [8.834, 4.885, 11.69], [1.233, 7.756, 19.967], [6.525, 4.175, 19.877], [4.787, 7.192, 15.868], [1.643, 9.409, 15.436], [8.232, 9.879, 15.617], [0.649, 1.333, 9.959], [6.48, 0.718, 19.981], [5.972, 7.299, 12.428], [2.341, 6.428, 15.301], [4.777, 7.871, 13.88]]}, "structure_after_r2SCAN": {"cell_angstrom": [10.5, 10.5, 29.0], "elements": "O Si O O Si O O O O O O O Si Si O O Si Si O O Si O O O O O O Si Si O Si Si O Si Si Si O Si O O O Si Si O O O O O Si Si O O Si Si O O O O O O Si O O O O Si O O O O Si O O O O Hf O O Hf O O O O O O O Hf O O O O O O Hf O O O O Hf O O O Hf Hf O O Hf Hf O O O O O O O O Hf O Hf O Hf Hf O Hf O Hf O Hf O Hf Hf O Hf O O Hf O Hf Hf O O Hf O Hf Ba Sc Ba O O O Ba O O O Ba Ba Ba O O O Sc", "tags": "11101010001001110000010010011111101100010101111100010010000101001011001012222211221111222121212211221211112221111112122212222121211121212221121111111111111111111", "positions_angstrom": [[8.432, 7.679, 11.897], [3.292, 10.143, 11.796], [7.987, 0.938, 9.584], [10.174, 3.996, 5.162], [6.594, 2.404, 13.079], [6.128, 1.006, 5.639], [5.561, 1.708, 9.993], [4.032, 7.667, 8.263], [0.287, 7.834, 7.477], [8.171, 8.088, 7.827], [2.425, 6.402, 12.421], [9.475, 1.37, 5.553], [5.433, 10.312, 6.534], [3.397, 4.371, 9.483], [9.891, 8.675, 9.793], [9.297, 10.145, 11.581], [9.619, 8.668, 8.227], [2.504, 10.096, 6.795], [2.319, 4.42, 5.54], [2.261, 8.677, 5.993], [0.765, 8.012, 5.933], [6.942, 7.031, 9.883], [1.303, 0.606, 6.422], [10.314, 9.224, 5.322], [0.181, 8.536, 12.888], [5.412, 8.695, 6.216], [7.575, 3.194, 5.463], [3.388, 5.85, 15.713], [4.978, 0.217, 14.106], [4.957, 4.425, 10.038], [6.94, 7.884, 11.277], [7.882, 0.224, 11.097], [10.175, 3.935, 9.681], [4.936, 7.294, 6.959], [4.787, 2.913, 10.725], [1.78, 6.571, 10.981], [6.409, 2.52, 7.766], [6.594, 1.3, 8.827], [6.242, 6.45, 7.406], [3.183, 2.886, 10.238], [8.523, 5.543, 8.385], [9.905, 8.388, 11.476], [10.264, 0.127, 6.206], [6.81, 9.497, 11.026], [3.11, 8.938, 12.852], [0.153, 6.743, 11.17], [4.09, 9.502, 10.452], [4.024, 0.43, 15.436], [9.132, 2.937, 5.87], [0.816, 5.0, 5.794], [6.099, 10.469, 8.017], [2.151, 7.881, 10.091], [6.217, 2.586, 6.141], [9.75, 4.507, 8.259], [5.66, 9.242, 13.974], [9.269, 3.171, 7.474], [0.504, 5.069, 7.392], [4.152, 6.164, 6.082], [0.719, 6.55, 5.229], [4.281, 0.637, 12.65], [3.755, 4.588, 6.313], [3.272, 6.062, 17.343], [2.544, 9.824, 8.387], [3.454, 4.271, 7.876], [1.956, 0.389, 11.43], [7.463, 6.754, 8.399], [5.294, 2.997, 12.233], [7.495, 1.464, 12.049], [3.888, 0.28, 6.393], [4.923, 3.544, 5.814], [3.279, 8.687, 9.32], [9.679, 10.195, 7.669], [0.988, 0.613, 18.963], [2.346, 2.318, 20.998], [10.12, 2.309, 21.193], [3.75, 7.559, 21.488], [2.378, 0.561, 22.949], [7.63, 0.561, 22.95], [9.983, 4.057, 17.872], [5.906, 2.265, 17.264], [10.114, 5.806, 21.198], [7.624, 4.06, 22.964], [-0.026, 0.587, 15.528], [3.498, 4.097, 19.225], [5.843, 5.779, 17.339], [3.398, 2.257, 17.346], [8.997, 4.056, 21.489], [2.374, 4.058, 22.959], [-0.061, 0.554, 23.008], [9.829, 7.536, 15.45], [2.337, 5.804, 21.001], [6.214, 7.586, 19.104], [7.587, 5.804, 21.003], [7.279, 5.794, 18.891], [7.597, 2.32, 21.003], [10.121, 9.304, 21.19], [3.377, 9.251, 17.378], [3.51, 7.558, 19.351], [1.088, 2.309, 22.581], [7.627, 7.557, 22.954], [3.996, 4.35, 15.618], [5.185, 7.564, 23.018], [4.779, 7.633, 17.702], [10.042, 0.616, 17.479], [0.765, 2.555, 17.267], [8.706, 4.072, 19.403], [3.75, 4.06, 21.488], [6.339, 2.312, 22.586], [4.866, 9.309, 21.197], [0.597, 5.722, 17.413], [8.585, 5.642, 17.335], [9.807, 5.167, 13.595], [0.931, 4.052, 19.308], [8.737, 2.356, 17.402], [8.718, 7.555, 19.204], [-0.065, 7.557, 23.013], [4.785, 3.917, 17.624], [5.19, 0.56, 23.011], [9.002, 7.555, 21.486], [5.183, 4.06, 23.017], [7.379, 9.345, 18.824], [3.756, 0.562, 21.485], [2.375, 7.557, 22.956], [6.334, 5.809, 22.589], [4.871, 2.313, 21.196], [7.336, 2.24, 18.86], [4.863, 5.812, 21.202], [2.048, 9.281, 18.91], [2.344, 9.308, 21.0], [1.993, 5.831, 18.95], [9.985, 7.51, 17.505], [5.913, 9.298, 17.231], [1.087, 9.304, 22.581], [0.657, 9.212, 17.392], [7.596, 9.307, 21.001], [2.085, 2.33, 18.894], [-0.067, 4.056, 23.015], [9.007, 0.556, 21.483], [6.337, 9.309, 22.583], [3.508, 0.558, 19.298], [8.718, 0.55, 19.315], [1.083, 5.804, 22.585], [8.653, 9.462, 17.245], [4.692, 0.519, 17.574], [7.61, 5.75, 14.964], [0.53, 6.579, 13.72], [2.096, 2.522, 15.071], [2.273, 5.374, 9.963], [7.413, 3.65, 13.539], [6.174, 1.351, 14.229], [8.628, 4.838, 11.513], [0.943, 7.53, 19.133], [6.226, 4.002, 19.089], [4.473, 7.034, 15.333], [1.736, 9.26, 15.089], [8.471, 9.739, 14.622], [0.604, 1.399, 9.783], [6.172, 0.529, 19.041], [5.94, 7.101, 12.225], [2.015, 6.175, 15.015], [4.463, 7.664, 13.402]]}, "run_times": ["melt and quench of 2 cells with the learned potential PET-MAD, 64 runs (161 atoms): 2,143 to 4,355 s each on 4 vCPUs (AMD EPYC, Intel Xeon).", "r²SCAN relaxation, 127 runs (161 atoms): 105 to 1,159 s each on 16 vCPUs (AMD EPYC, Intel Xeon).", "HSE06 single point, 4 runs (161 atoms): 403 to 1,160 s each on 16 vCPUs (AMD EPYC, Intel Xeon)."]}